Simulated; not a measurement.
{"formula": "Ag2SnTe2S", "space_group": "Cmc2_1", "property": "point defect", "of": {"defect": "Sb on Sn's site"}, "method": {"name": "DD-RSH-CAM supercell at one k-point, with the atoms held where r²SCAN+rVV10 left them after a search in PBEsol, and corrected for its size", "program": "VASP 6.6.1, with our DFT code for the band gap and the permittivities, and pydefect 0.10.1 for the correction", "known_error": "Seventeen donors' levels were 0.19 eV from measured ones on average, but the six deeper than 0.1 eV were 0.4 off and the worst 1.7."}, "notes": ["Those differ slightly, which adds to the error of any difference between the runs, and can by itself fail a check.", "Only the nearest neighbours are listed, so longer bonds may be left out.", "The remaining notes are on the crystal's structure and ground state.", "r²SCAN+rVV10 puts Cu's and Ag's filled d levels too high, so such a compound's gap is typically 0.6 to 1.1 eV too narrow, and can close."], "caution": "Some of these results are doubtful; see the notes after them.", "values": {"host_band_gap_eV": 0.7, "stable_charges": [0, -1], "further_charges_may_be_stable": true, "transition_levels": [{"charges": "0/-1", "above_valence_band_eV": null, "below_conduction_band_eV": null}]}, "structure": {"cell": {"a": 13.343, "b": 7.507, "c": 7.085}, "sites": [["Ag", "8b", 0.1448, 0.1743, 0], ["Sn", "4a", 0, 0.3425, 0.4975], ["Te", "8b", 0.1694, 0.1762, 0.6142], ["S", "4a", 0, 0.3503, 0.1368]], "relaxed_in": "r²SCAN+rVV10", "starting_structure": "a calculated one from the Alexandria database"}, "ground_state": {"method": "r²SCAN+rVV10", "program": "our DFT code", "energy_above_hull_meV_per_atom": 72, "magnetic_order": "none"}, "notes_on_the_results": {"notes": ["Charges from +1 to −1 were calculated, in a supercell of 48 atoms whose images lie 10.3 Å apart. There, at one mean-value k-point, away from Γ, VASP relaxed ten defect structures with PBEsol, and then, with r²SCAN+rVV10, the best at each charge that the defect held. A relaxation stops, often at its first step in the second functional, once it is predicted to gain under 4 meV more in the first or 8 meV in the second, and that gain is counted. One that runs out of steps may have up to 50 meV left. The size correction (after Kumagai and Oba) uses a static permittivity of 12.3 to 13.9 by axis, from our DFT code's perturbation theory with r²SCAN. That functional gives this crystal a direct gap of only 0.28 eV, so the permittivity is a rough one, from a coarse k-mesh that avoids the points of high symmetry.", "VASP then ran DD-RSH-CAM on two of the defect's structures and on the perfect cell, with the atoms held. Those are the states that were stable in r²SCAN or might become so, and the hybrid hasn't tested any other charge. The valence-band top is the perfect cell's highest level, moved by r²SCAN's step from its k-point to the true top, and the gap of 0.7 eV is DD-RSH-CAM's by our DFT code. These values leave out spin–orbit coupling, which narrows the ground state's gap by 0.04 eV. DD-RSH-CAM's share of exact exchange falls from 100% at short range to 8% at long range, which is the inverse of the crystal's electronic permittivity, and is half way between at 0.4 Å.", "A carrier is widely spread in the hybrid. In so small a cell its exchange with itself and the size correction then make its level too deep, so that isn't settled. In our tests such acceptors came out 0.15 to 0.35 eV deeper than measured.", "As the Fermi level rises through the gap, the defect's charge goes from 0 to −1. (0/−1) isn't settled, and came out 0.14 eV above the valence-band top and 0.56 eV below the conduction-band bottom. No positive state was found to be stable in the gap.", "Counting from the valence-band top, the study from r²SCAN+rVV10's energies, in HSE06's gap of 0.6 eV, has (0/−1) shallow, about 0.066 eV from the valence-band top by a hydrogen-like model. Not all of that study's levels are settled.", "At a charge of 0, with one unpaired electron and 47% of the atoms' spin on one S, five Te and one Sb, it has 2 S at 2.58 to 2.88 Å and 2 Te at 2.81 Å, where Sn had 2 S at 2.51 to 2.56 Å and 2 Te at 2.71 Å, and lies 0.4 Å off the site. At a charge of −1, it has 2 S at 2.60 to 2.94 Å and 2 Te at 2.83 Å, where Sn had 2 S at 2.51 to 2.56 Å and 2 Te at 2.71 Å, and lies 0.5 Å off the site.", "At a charge of 0 a carrier has a wide orbital, which in so small a cell gains up to 0.14 eV too much by exchange with itself, so it may be bound that much less.", "The study in r²SCAN has this doubt. By a count of its electrons it could be a donor, but no run at a positive charge gave a state that is counted. r²SCAN's valence band lies above HSE06's, and may cover a donor level. So any level near that band may be wrong, and a positive charge may be stable."]}, "run_times": {"this_property": ["Our DFT code, r²SCAN DFPT permittivity and Born charges with their ground state (12 atoms, 120 k-points, further k-points of its own for the field's response): 3.5 min on 16 vCPUs (AMD EPYC).", "Our DFT code, RPA@r²SCAN dielectric matrix at one q-point with its ground state (12 atoms, 2 k-points, 1,480 empty bands, 150 eV screening cutoff): 47 s on 16 vCPUs (AMD EPYC).", "Our DFT code, DD-RSH-CAM single point, 2 runs (12 atoms, 48 k-points): 3.8 to 4.0 min each on 16 vCPUs (AMD EPYC).", "Our DFT code, DD-RSH-CAM's screened stand-in single point with band energies, 2 runs (12 atoms, 48 k-points): 4.9 min (bands at 3 k-points) and 5.5 min (bands at 4 k-points) on 16 vCPUs (AMD EPYC).", "Our DFT code, r²SCAN single point, 2 runs (12 atoms): 15 s (36 k-points) and 29 s (120 k-points) on 4 vCPUs (AMD EPYC).", "Our DFT code, r²SCAN single point with band energies (12 atoms, 72 k-points, bands at 85 k-points): 23 s on 16 vCPUs (AMD EPYC).", "Our DFT code, r²SCAN single point with band energies, 2 runs (12 atoms, 72 k-points): 23 s (bands at 4 k-points) and 27 s (bands at 12 k-points) on 4 vCPUs (AMD EPYC).", "Our DFT code, HSE06 single point with band energies, 2 runs (12 atoms, 48 k-points): 3.9 min (bands at 3 k-points) and 4.5 min (bands at 4 k-points) on 16 vCPUs (AMD EPYC).", "Our DFT code, HSE06 single point (12 atoms, 48 k-points): 3.8 min on 16 vCPUs (AMD EPYC).", "Our DFT code, r²SCAN single point with band energies (12 atoms, 64 k-points, bands at 4 k-points): 20 s on 4 vCPUs (AMD EPYC).", "Our DFT code, r²SCAN DFPT permittivity and Born charges with their ground state (12 atoms, 3×3×3 k-mesh): 4.3 min on 16 vCPUs (AMD EPYC).", "Our DFT code, r²SCAN DFPT Γ-point phonons with their ground state (12 atoms, 3×3×3 k-mesh): 34 min on 16 vCPUs (AMD EPYC).", "pydefect, finite-size charge corrections, 10 runs: 3 s each on 4 vCPUs (AMD EPYC), summing to 30 s.", "Its runs, timed or not, include those on the perfect crystal, and the semilocal search for the defect's structures."]}}